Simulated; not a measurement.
{"formula": "SrBi5O9", "space_group": "P1", "property": "one free layer's structure and bands, and the energy to peel it off the crystal", "method": {"name": "r²SCAN+rVV10", "program": "dft", "known_error": "In our tests its exfoliation energies lay within the wide scatter of measurements for three crystals and 35% under the one measurement for a fourth, and of gapless layers only graphene has been compared, whose work function it put 0.3 eV too low."}, "notes": ["The layer is polar, so its work functions are for its lower face and then its upper one, by the heights in its structure.", "The layer's values leave out spin–orbit coupling.", "The layer was relaxed with about 14 Å of vacuum between its images, keeping its symmetry, and wasn't tested for distortions or unstable vibrations. Its cell is converged to about 0.3% by its stress, with any steps made between relaxations in fixed cells.", "The space group and the ground state are the bulk crystal's, as are the sizes of the errors in the later notes, though their warnings about the method hold for the layer too."], "caution": "Some of these results are doubtful; see the notes after them.", "values": {"exfoliation_energy_meV_per_Å2": null, "exfoliation_energy_without_relaxing_the_layer_meV_per_Å2": 59.4, "layer_band_gap_eV": null, "layer_spacing_in_the_crystal_Å": 9.52, "shortest_contact_between_layers_Å": 2.71}, "structure": {"free_layer": {"layer_group_in_its_standard_setting": "p1", "cell": {"a": 3.926, "b": 6.964, "gamma": 89.96}, "columns": ["element", "x", "y", "height_Å"], "atoms": [["Sr", 0.0642, 0.0167, -0.327], ["Bi", 0.5515, 0.8575, -3.427], ["Bi", 0.9834, 0.3592, -3.423], ["Bi", 0.5398, 0.5172, -0.121], ["Bi", 0.0538, 0.7026, 2.716], ["Bi", 0.4897, 0.2007, 2.746], ["O", 0.4415, 0.5344, -3.481], ["O", 0.0948, 0.0357, -3.324], ["O", 0.5676, 0.853, -1.425], ["O", 0.9725, 0.3593, -1.403], ["O", 0.5666, 0.2172, 0.663], ["O", 0.9865, 0.673, 0.667], ["O", 0.428, 0.9054, 2.118], ["O", 0.4719, 0.514, 2.311], ["O", 0.9868, 0.2066, 3.481]], "relaxed_in": "r²SCAN+rVV10"}, "bulk_crystal": {"cell": {"a": 3.94, "b": 6.837, "c": 9.529, "alpha": 89.96, "beta": 87.7, "gamma": 91.51}, "sites": [["Sr", "1a", 0, 0, 0], ["Bi", "1a", 0.0285, 0.362, 0.6452], ["Bi", "1a", 0.4905, 0.1686, 0.3195], ["Bi", "1a", 0.4959, 0.4827, 0.9626], ["Bi", "1a", 0.5826, 0.8376, 0.6561], ["Bi", "1a", 1.103, 0.6703, 0.3042], ["O", "1a", 0.0665, 0.3149, 0.8639], ["O", "1a", 0.0907, 0.7849, 0.5765], ["O", "1a", -0.1138, 0.9654, 0.2768], ["O", "1a", 0.4823, 0.2062, 0.1018], ["O", "1a", 0.5155, 0.8702, 0.8682], ["O", "1a", 0.5918, 0.5206, 0.7177], ["O", "1a", 0.6276, 0.144, 0.6069], ["O", "1a", 0.6962, 0.4678, 0.3482], ["O", "1a", 1.0702, 0.6408, 0.0854]], "relaxed_in": "r²SCAN+rVV10", "starting_structure": "a calculated one from the Materials Project"}}, "ground_state": {"method": "r²SCAN+rVV10", "program": "dft", "energy_above_hull_meV_per_atom": 91, "magnetic_order": "none"}, "notes_on_the_results": {"notes": ["As the free layer relaxes it breaks or forms bonds (O–Sr goes from 4.20 to 2.94 Å), so it's no longer the crystal's layer. So the relaxed layer's figures are unreliable, and none is given as a value. Its structure is given as its runs left it.", "The layer changes its shape when it's freed, with atoms moving by up to 1.1 Å.", "The shortest contact between the crystal's layers is Bi–O, which may be partly a chemical bond, unlike those in the van der Waals crystals of our tests.", "The remaining notes are on the crystal's structure and ground state.", "The crystal's relaxation moved far from the starting structure.", "Started from a learned potential's guess instead, DFT relaxes the crystal into another form, with space group P1 and 16.86 Å³ per atom, which is 10 meV per atom lower, and which the energy above the hull doesn't count."]}, "run_times": {"this_property": ["r²SCAN+rVV10 single point, 13 runs (15 atoms): from 14 s (112 k-points, cell with vacuum) to 2.0 min (784 k-points) on 16 vCPUs (AMD EPYC), summing to 14 min.", "r²SCAN+rVV10 relaxation in a fixed cell, 6 runs (15 atoms, 112 k-points, cell with vacuum): from 47 s (8 steps) to 80 s (14 steps) on 16 vCPUs (AMD EPYC), summing to 5.7 min.", "r²SCAN+rVV10 single point with band energies (15 atoms, 112 k-points, bands at 202 k-points, cell with vacuum): 48 s on 16 vCPUs (AMD EPYC).", "Together these used 5.4 vCPU-hours."]}}